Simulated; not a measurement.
{"formula": "MgCdGe2As4", "space_group": "I-4", "property": "point defect", "of": {"defect": "Cd vacancy"}, "method": {"name": "HSE06 supercell at one k-point, with the atoms held where r²SCAN+rVV10 left them after a search in PBEsol, and corrected for its size", "program": "VASP 6.6.1, with our DFT code for the band gap and the permittivities, and pydefect 0.10.1 for the correction", "known_error": "This sort of defect wasn't checked systematically, but donors' levels deeper than 0.1 eV were 0.3 eV from measured ones on average, and anion vacancies' 0.5 eV."}, "notes": ["Charges from +2 to −2 were calculated, in a supercell of 48 atoms whose images lie 10.9 Å apart. There, at one mean-value k-point, away from Γ, VASP relaxed 16 defect structures with PBEsol, and then, with r²SCAN+rVV10, the best at each charge that the defect held. A relaxation stops, often at its first step in the second functional, once it is predicted to gain under 4 meV more in the first or 8 meV in the second, and that gain is counted. One that runs out of steps may have up to 50 meV left. The size correction (after Kumagai and Oba) uses a static permittivity of 13.7 to 13.9 by axis."], "caution": "Some of these results are doubtful; see the notes after them.", "values": {"host_band_gap_eV": 1.11, "further_charges_may_be_stable": true}, "structure": {"cell": {"a": 5.949, "c": 11.142}, "sites": [["Mg", "2a", 0, 0, 0], ["Cd", "2c", 0, 0.5, 0.25], ["Ge", "2b", 0, 0, 0.5], ["Ge", "2d", 0, 0.5, 0.75], ["As", "8g", 0.2232, 0.2532, 0.6232]], "relaxed_in": "r²SCAN+rVV10", "starting_structure": "a calculated one from the Open Quantum Materials Database"}, "ground_state": {"method": "r²SCAN+rVV10", "program": "our DFT code", "energy_above_hull_meV_per_atom": 6, "magnetic_order": "none"}, "notes_on_the_results": {"notes": ["VASP then ran HSE06 on five of the defect's structures and on the perfect cell, with the atoms held. Those are the states that were stable in r²SCAN or might become so, and the hybrid hasn't tested any other charge. The valence-band top is the perfect cell's highest level, moved by r²SCAN's step from its k-point to the true top, and the gap of 1.1 eV is HSE06's by our DFT code.", "A carrier is widely spread in the hybrid. In so small a cell its exchange with itself and the size correction then make its level too deep, so that isn't settled. In our tests such acceptors came out 0.15 to 0.35 eV deeper than measured.", "As the Fermi level rises through the gap, the defect's charge goes from +2 to −1, then −2. (+2/−1) isn't settled, and came out 0.16 eV above the valence-band top and 0.95 eV below the conduction-band bottom. It takes more than one electron at once (negative U), and there the charge +1 lies 0.09 eV higher and 0 lies 0.13 eV higher. (−1/−2) isn't settled, and came out 0.44 eV above the valence-band top and 0.67 eV below the conduction-band bottom.", "Counting from the valence-band top, the study from r²SCAN+rVV10's energies, in the same gap, has (+2/−1) at 0.09 eV; (−1/−2) at 0.24 eV.", "At a charge of −2, its 4 nearest As (at first 2.64 Å away) move about 0.35 Å inwards. At a charge of −1, with one unpaired electron and 37% of the atoms' spin on one As, its 4 nearest As (at first 2.64 Å away) move about 0.3 Å inwards. At a charge of +2, one As atom nearby moves 2.6 Å, into the empty site, and then has 3 As at 2.48 to 2.56 Å.", "At a charge of −1 a carrier has a wide orbital, which in so small a cell gains up to 0.11 eV too much by exchange with itself, so it may be bound that much less.", "At a charge of 0 or above, the vacancy's holes can bond the anions around it in many ways. So further starting structures brought those anions together, or moved one towards the empty site. The most promising new structures, if any, were also relaxed in r²SCAN+rVV10, and count where it finds them clearly lower. A still lower one isn't ruled out. That near the valence-band top, and at so high a charge, (+2/−1) may not lie in the gap at all, given the error of the correction for the cell's size.", "At a charge of +2 it has in effect become As on Cd's site beside a vacancy of As. No barrier to that change was calculated, so a plain vacancy may persist, with other levels. Only the nearest neighbours are listed, so longer bonds may be left out.", "The remaining notes are on the crystal's structure and ground state.", "At its size, the gap in r²SCAN+rVV10 is typically 20 to 40% too narrow, by our tests, and can be under half the real one."]}, "run_times": {"this_property": ["Our DFT code, r²SCAN single point, 2 runs (8 atoms): 10 s (4×4×4 k-mesh) and 13 s (200 k-points) on 4 vCPUs.", "Our DFT code, r²SCAN single point with band energies, 3 runs (8 atoms): from 9 s (128 k-points, bands at 3 k-points) to 23 s (128 k-points, bands at 97 k-points) on 4 vCPUs, summing to 45 s.", "Our DFT code, HSE06 single point with band energies (8 atoms, 75 k-points, bands at 2 k-points): 60 s on 16 vCPUs (AMD EPYC).", "Our DFT code, r²SCAN DFPT Γ-point phonons, permittivity and Born charges with their ground state (8 atoms, 200 k-points, further k-points of its own for the field's response): 2.7 min on 16 vCPUs (AMD EPYC).", "pydefect, finite-size charge corrections, 18 runs: 2 to 3 s each on 4 vCPUs, summing to 46 s.", "Its runs, timed or not, include those on the perfect crystal, and the semilocal search for the defect's structures."]}}